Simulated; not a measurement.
{"title": "Co-reactant's ligand exchange, on α-cristobalite SiO₂(101) with 4.9 single silanols per nm²: first InMe₃ binds at O–H and loses Me as CH₄; and in this step H₂ replaces the grafted group's Me with H, releasing CH₄", "sort": "co-reactant's ligand exchange", "process": "Steps of this sort occur in a co-reactant's half-cycle of atomic layer deposition. These molecules and this surface are one of many combinations that were calculated for comparison, and need not be a working process.", "equation": "O–InMe₂* + H₂ → O–InHMe* + CH₄", "notation": "A star marks what is bound to the surface. The atoms before a grafted atom count the surface's hydrogens that its ligands have taken, and it may be bonded to more. Me is methyl.", "surface": "α-cristobalite SiO₂(101) with 4.9 single silanols per nm², carrying the product of O–H* + InMe₃ → O–InMe₂* + CH₄. Its In atom is bonded to one O and one OH of the face's own", "molecules": ["InMe₃, trimethylindium (TMIn)", "H₂, hydrogen", "CH₄, methane"], "series": [{"series": "on α-cristobalite SiO₂(101) with 4.9 single silanols per nm²: first MMe₃ binds at O–H and loses Me as CH₄; and in this step H₂ replaces the grafted group's Me with H, releasing CH₄", "what_changes": "the central atom M", "here": "In"}, {"series": "on α-cristobalite SiO₂(101) with 4.9 single silanols per nm²: first InMe₃ binds at O–H and loses Me as CH₄; and in this step HY replaces the grafted group's Me with Y, releasing CH₄", "what_changes": "the molecule HY", "here": "H₂"}], "method": {"slab": "The slab was cut from the bulk crystal, with two sheets of tetrahedra. Its lowest layers are held at the bulk's places, and their cut bonds are capped with H. Its top was annealed with the learned potential PET-MAD-S 1.6, and r²SCAN+rVV10 then chose among several forms. The cell has r²SCAN+rVV10's own lattice constants. For this record DFT relaxed all but the 40 held atoms of the slab's 120 (InSi₃₂C₂H₂₁O₆₄), in a periodic cell of 12.86 by 12.86 Å at 99° (1.63 nm²) that is 25 Å high. Any DFT that went into making the slab beforehand, as for its lattice constants, was done in our DFT code, another plane-wave PAW code.", "dft": "Plane-wave PAW DFT in VASP 6.6.1, with a cutoff of 500 eV, the Γ point alone, Gaussian smearing of 0.01 eV and a dipole correction. Each gas is one molecule in a box, at the same cutoff. The PAW datasets are VASP's C_GW_new, H_GW, In_d, O_GW_new and Si, whose projectors are applied in real space on slabs. Structures were converged on r²SCAN+rVV10's own forces, to 0.03 eV/Å unless a doubt says otherwise, by our optimiser, in which a learned potential only chooses the next point. Each energy is then a single point from a fresh start, with its total moment held at a whole number. Where a closed shell on a slab had orbitals that polarise easily, or a narrow gap, a start with opposed moments was tried too, and a triplet if that won, if the gap was narrow or, in r²SCAN+rVV10, if one atom had filled and empty levels close together. A molecule with a small gap was tried at other total moments. Other methods began from r²SCAN+rVV10's moments, and on a slab kept an open shell's total. The lowest state is given, and that search can miss a lower one. The values in HSE06-D3(BJ), rev-vdW-DF2 and RPBE are such single points on r²SCAN+rVV10's structures, and not those methods' own minima or saddles. RPBE has no dispersion term, so can put a state that dispersion binds, as it does a large adsorbed molecule, far too high. The values on a finer k-mesh are single points on the same structures. Short launches in RPBE start each run, seed its spins, and print the charges of r²SCAN+rVV10's orbitals, which they then hold still. Their energies and forces, of which VASP can warn, aren't used.", "search": "Paths were searched with the potential PET-MAD (PET-MAD-S 1.6, learned from r²SCAN without spin), with D3(BJ) added. From 2 choices of reacting atoms it relaxed 223 poses with the bonds half made, tried to climb from 32 of them to saddles, and drove the bonds from 20 other starts, and found 52 paths, repeats included. A second learned potential made 160 further searches for saddles and relaxed 200 poses of the adsorbed gas. The path that is given began as the second potential's proposal. 8 of the lowest paths were then tried in DFT. The record gives one that runs downhill from the gas if there is one, and otherwise the lowest, preferring those without side reactions. Each saddle has a negative curvature in DFT, and was followed down on both sides. A lower path, or another reaction altogether, may exist. Any barrier between the gas and the path's start wasn't searched for in DFT.", "clusters": "A value “on a cluster” is the slab's in HSE06-D3(BJ), plus the named method's less HSE06-D3(BJ)'s on C2H13InO2Si, which is cut from each structure around the reacting atoms, with H on its 4 cut bonds. A gas is its own cluster. Those runs are PySCF's, all-electron and scalar-relativistic (X2C), with density fitting and no counterpoise correction. The functionals are in x2c-TZVPPall with added diffuse functions, and the VV10 and rVV10 terms are evaluated on densities that were converged without them. CCSD(T) is on restricted Hartree–Fock orbitals in x2c-TZVPPall, with a frozen core, and without the empty natural orbitals that MP2 and HSE06 hardly fill. MP2 adds those orbitals and the step to x2c-QZVPPall with diffuse functions, without extrapolating. Whatever the cluster leaves out, such as most of a molecule's binding by dispersion, stays the hybrid's. As a test of the cut, the change from r²SCAN+rVV10 to HSE06-D3(BJ) in the barrier differs by 0.01 eV between cluster and slab, or 0% of that value. In six other cases, ωB97M-V's values on a cluster lay a mean 0.07 eV (6%) from its values on the whole slab in our DFT code, mostly binding more, and 0.19 eV (25%) for one adsorption.", "zero_point_terms": "They are harmonic, from the vibrations of 14 atoms at and around the reacting bonds, with all the others held. Each is for r²SCAN+rVV10's own states, and needn't suit a method whose value is between others. DFT's are from central differences of 0.03 Å, which soften the turning of an X–H, so that a free H₂'s or HF's reads up to about 200i cm⁻¹. "}, "known_errors": ["This sort of step missed our check against measurements. Against 4 measured apparent activation energies, of silanes with silica's OH and of water with Al–CH₃, with zero-point terms added, r²SCAN+rVV10 was off by 0.27 eV on average (31% of their mean size), and too low in 2. On the same structures the error was 0.26 eV (30%) in HSE06-D3(BJ), 0.28 eV (33%) in rev-vdW-DF2, 0.48 eV (56%) in RPBE. Of 5 differences over 0.3 eV between those cases, r²SCAN+rVV10 had the right sign in 3, and was off by 0.45 eV (55%) on average. One reference was measured in supercritical CO₂, and one is our slope through two measured rates. No barrier of a metal precursor, or on a nitride, was checked. As a rough test of energies, one molecule's ligand exchanges in r²SCAN+rVV10 released this share of a whole cycle's measured heat, which includes the film's condensation: 72% for Al₂O₃. These checks, and any counts of repeated searches, are from calculations in our DFT code, another code. On our DFT code's structures for 81 cases, VASP's barriers and energies differed from that code's by a mean 0.016 eV in r²SCAN+rVV10 (1.4% of their mean size), by 0.009 eV or less in HSE06-D3(BJ) and RPBE (under 1%), and by 0.031 eV in rev-vdW-DF2 (3%). In the 38 quickest of 64 cases that were repeated whole, r²SCAN+rVV10's values differed by a median 0.013 eV (1%). But three of those searches ended with another path or site, and had values up to fourfold, or 1.5 eV, apart.", "In 97 random steps of this kind, searched with one potential, a second search with twice the tries found a path more than 0.1 eV lower, or one with no barrier, in 16, where barriers averaged 0.9 eV. Three slower ones hadn't ended, and neither search can find a mechanism that wasn't among its routes.", "In our DFT code, a finer k-mesh moved barriers and reaction energies by under 0.01 eV on average (under 1%), and by 0.17 eV at most.", "Energies are electronic ones, extrapolated to no smearing, with no zero-point, thermal or entropy terms and no spin–orbit coupling. They hold for this slab and coverage, and the slab's size wasn't varied for this case."], "reacting_bonds": {"site_and_mechanism": "at the grafted In, with the molecule's hydrogen going straight to the Me", "bonds_to_form": ["H122–C113", "In112–H121"], "bonds_to_break": ["H121–H122", "In112–C113"]}, "outcome": "One saddle was found on the path.", "values": [{"quantity": "barrier", "definition": "The energy of the saddle less that of the path's start.", "eV": {"r²SCAN+rVV10": 1.96, "CCSD(T) on a cluster": 2.22, "HSE06-D3(BJ)": 1.99, "rev-vdW-DF2": 2.02, "RPBE": 2.01, "ωB97M-V on a cluster": 2.15, "r²SCAN+rVV10 on a finer k-mesh": 1.96}, "agreement": "The slab's 3 methods with dispersion span 0.06 eV, or 3% of r²SCAN+rVV10's value.", "zero_point_term_to_add_eV": {"r²SCAN+rVV10": 0.01}}, {"quantity": "saddle's energy from the gas", "definition": "The energy of the saddle less that of the reactants apart. It's negative where the saddle lies below the gas's level.", "eV": {"r²SCAN+rVV10": 1.9, "CCSD(T) on a cluster": 2.16, "HSE06-D3(BJ)": 1.92, "rev-vdW-DF2": 1.96, "RPBE": 2.02, "ωB97M-V on a cluster": 2.08, "r²SCAN+rVV10 on a finer k-mesh": 1.9}, "agreement": "The slab's 3 methods with dispersion agree on the sign, and span 0.06 eV, or 3% of r²SCAN+rVV10's value. RPBE, without dispersion, has the same sign as r²SCAN+rVV10.", "zero_point_term_to_add_eV": {"r²SCAN+rVV10": 0.06}}, {"quantity": "reverse barrier", "definition": "The energy of the saddle less that of the path's end.", "eV": {"r²SCAN+rVV10": 2.44, "CCSD(T) on a cluster": 2.68, "HSE06-D3(BJ)": 2.51, "rev-vdW-DF2": 2.43, "RPBE": 2.39, "ωB97M-V on a cluster": 2.65, "r²SCAN+rVV10 on a finer k-mesh": 2.44}, "agreement": "The slab's 3 methods with dispersion span 0.08 eV, or 3% of r²SCAN+rVV10's value.", "zero_point_term_to_add_eV": {"r²SCAN+rVV10": -0.12}}, {"quantity": "adsorption energy", "definition": "The energy of the path's start less that of the reactants apart. It's negative where the gas binds, before it reacts. Only places near the reacting sites were searched.", "eV": {"r²SCAN+rVV10": -0.07, "CCSD(T) on a cluster": -0.06, "HSE06-D3(BJ)": -0.07, "rev-vdW-DF2": -0.05, "RPBE": 0.01, "ωB97M-V on a cluster": -0.07, "r²SCAN+rVV10 on a finer k-mesh": -0.07}, "agreement": "The slab's 3 methods with dispersion agree on the sign, and span 0.02 eV.", "zero_point_term_to_add_eV": {"r²SCAN+rVV10": 0.04}}, {"quantity": "reaction energy", "definition": "The energy of the products apart less that of the reactants apart. It's negative where the step releases energy. The surface after was relaxed from this path's end, and may not be in its lowest form.", "eV": {"r²SCAN+rVV10": -0.38, "CCSD(T) on a cluster": -0.35, "HSE06-D3(BJ)": -0.41, "rev-vdW-DF2": -0.32, "RPBE": -0.53, "ωB97M-V on a cluster": -0.4, "r²SCAN+rVV10 on a finer k-mesh": -0.38}, "agreement": "The slab's 3 methods with dispersion agree on the sign, and span 0.09 eV, or 24% of r²SCAN+rVV10's value. RPBE, without dispersion, has the same sign as r²SCAN+rVV10.", "zero_point_term_to_add_eV": {"r²SCAN+rVV10": 0.14}}, {"quantity": "reaction energy before anything leaves", "definition": "The energy of the path's end less that of the reactants apart.", "eV": {"r²SCAN+rVV10": -0.54, "CCSD(T) on a cluster": -0.52, "HSE06-D3(BJ)": -0.59, "rev-vdW-DF2": -0.47, "RPBE": -0.36, "ωB97M-V on a cluster": -0.56, "r²SCAN+rVV10 on a finer k-mesh": -0.54}, "agreement": "The slab's 3 methods with dispersion agree on the sign, and span 0.12 eV, or 22% of r²SCAN+rVV10's value. RPBE, without dispersion, has the same sign as r²SCAN+rVV10.", "zero_point_term_to_add_eV": {"r²SCAN+rVV10": 0.17}}, {"quantity": "desorption energy of what leaves", "definition": "The energy of the products apart less that of the path's end. It includes the surface's relaxation afterwards, and no barrier to it was searched for.", "eV": {"r²SCAN+rVV10": 0.17, "CCSD(T) on a cluster": 0.17, "HSE06-D3(BJ)": 0.18, "rev-vdW-DF2": 0.15, "RPBE": -0.16, "ωB97M-V on a cluster": 0.17, "r²SCAN+rVV10 on a finer k-mesh": 0.17}, "agreement": "The slab's 3 methods with dispersion agree on the sign, and span 0.03 eV, or 18% of r²SCAN+rVV10's value. RPBE, without dispersion, has the opposite sign to r²SCAN+rVV10.", "zero_point_term_to_add_eV": {"r²SCAN+rVV10": -0.04}}], "rate_constants": {"about": "log₁₀ of rates in s⁻¹ over one saddle at one site, by harmonic transition-state theory. Each takes its method's energies, and r²SCAN+rVV10's quantum vibrations of the atoms that the zero-point terms cover, with those under 50 cm⁻¹ raised to that. The spread is that of the methods with dispersion. It isn't the whole error, since tunnelling, other paths, anharmonic motion and the other atoms' entropy are left out. None is given where a barrier is too low for the theory, or from a molecule that the method binds by under 3kT. They haven't been checked against measurements, and aren't rates of growth or etching.", "tables": [{"of": "From the gas over the saddle. It's for a free site and an ideal gas at 1 Torr, and holds while adsorbed molecules mostly desorb again. None is given where they would mostly fill the site.", "rates": [{"celsius": 100, "log10_per_second": {"r²SCAN+rVV10": -21.6, "CCSD(T) on a cluster": -25.1, "HSE06-D3(BJ)": -21.9, "rev-vdW-DF2": -22.4, "RPBE": -23.2, "ωB97M-V on a cluster": -24.1}, "spread_in_decades": 3.5}, {"celsius": 200, "log10_per_second": {"r²SCAN+rVV10": -16.1, "CCSD(T) on a cluster": -18.9, "HSE06-D3(BJ)": -16.4, "rev-vdW-DF2": -16.8, "RPBE": -17.4, "ωB97M-V on a cluster": -18.1}, "spread_in_decades": 2.8}, {"celsius": 300, "log10_per_second": {"r²SCAN+rVV10": -12.6, "CCSD(T) on a cluster": -14.9, "HSE06-D3(BJ)": -12.8, "rev-vdW-DF2": -13.1, "RPBE": -13.7, "ωB97M-V on a cluster": -14.2}, "spread_in_decades": 2.3}, {"celsius": 400, "log10_per_second": {"r²SCAN+rVV10": -10.1, "CCSD(T) on a cluster": -12.1, "HSE06-D3(BJ)": -10.3, "rev-vdW-DF2": -10.6, "RPBE": -11.0, "ωB97M-V on a cluster": -11.5}, "spread_in_decades": 2.0}]}, {"of": "Backwards from the path's end over the saddle. The molecule can desorb instead, so this doesn't rank gases by how readily they react.", "rates": [{"celsius": 100, "log10_per_second": {"r²SCAN+rVV10": -19.9, "CCSD(T) on a cluster": -23.2, "HSE06-D3(BJ)": -20.9, "rev-vdW-DF2": -19.8, "RPBE": null, "ωB97M-V on a cluster": -22.7}, "spread_in_decades": 3.4}, {"celsius": 200, "log10_per_second": {"r²SCAN+rVV10": -13.4, "CCSD(T) on a cluster": -16.0, "HSE06-D3(BJ)": -14.1, "rev-vdW-DF2": null, "RPBE": null, "ωB97M-V on a cluster": -15.6}}]}]}, "notes": ["A separate search over sites and conformers found no product of this equation alone that lies more than 0.05 eV below this path's.", "HSE06-D3(BJ)'s exact exchange is on VASP's coarser grid (PRECFOCK = Fast). "], "states": {"about": "All of these are r²SCAN+rVV10's, unless a key names another method. An atom's number is its place in the cell, and a bonded neighbour is any atom within about 1.3 times the sum of the covalent radii, which at a saddle can be a mere contact. Energies count from the surface before the step, with any arriving gas far away. An imaginary wavenumber is from DFT's curvature along a direction that the optimiser's model gave, so its size is roughly a lower limit. Stiff vibrations are the harmonic ones above 1300 cm⁻¹, of the atoms around the reacting bonds alone. A slab's gap and edges are those of the whole thin slab at its k-points, surface states and underside included, so they aren't the material's own. Where a molecule has no bound empty level, its LUMO is a state of its box. The dipole is the whole cell's, and is positive where its positive end is on top. Bader's charges are from VASP's smooth valence density, in basins that critic2 found, and in tests lay up to 0.23 e from those of our DFT code (about 6% of Si's, and 10% of H's). ", "in_order": [{"state": "the surface before the step", "is": "a minimum", "lengths_Å": {"In112–C113": 2.14}, "bonded_neighbours_Å": {"In112": "O98 2.12, O104 2.44, C113 2.14, C117 2.14", "C113": "H116 1.09, H115 1.09, H114 1.09, In112 2.14"}, "bader_charges_e": {"In112": 1.4, "C113": -0.23}, "gap_eV": {"r²SCAN+rVV10": 5.19, "HSE06-D3(BJ)": 5.89}, "band_edges_from_the_vacuum_eV": {"r²SCAN+rVV10": {"highest_filled": -6.59, "lowest_empty": -1.4}, "HSE06-D3(BJ)": {"highest_filled": -7.14, "lowest_empty": -1.25}}, "dipole_e_Å": 0.17}, {"state": "the arriving gas", "is": "a molecule of H₂", "lengths_Å": {"H121–H122": 0.74}, "stiff_vibrations_per_cm": [4388], "bonded_neighbours_Å": {"H121": "H122 0.74", "H122": "H121 0.74"}, "bader_charges_e": {"H121": 0.0, "H122": 0.0}, "homo_lumo_gap_eV": {"r²SCAN+rVV10": 10.86, "HSE06-D3(BJ)": 11.46}}, {"state": "the path's start", "is": "a minimum", "energy_eV": -0.07, "lengths_Å": {"H122–C113": 3.66, "In112–H121": 3.04, "H121–H122": 0.75, "In112–C113": 2.14}, "bonded_neighbours_Å": {"In112": "O98 2.12, O104 2.43, C113 2.14, C117 2.14", "C113": "H115 1.09, H114 1.09, H116 1.09, In112 2.14", "H121": "H122 0.75", "H122": "H121 0.75"}, "bader_charges_e": {"In112": 1.41, "C113": -0.28, "H121": 0.02, "H122": -0.02, "sum over the atoms from the gas": 0.0}, "gap_eV": {"r²SCAN+rVV10": 5.2, "HSE06-D3(BJ)": 5.92}, "dipole_e_Å": 0.18}, {"state": "the saddle", "is": "a saddle", "energy_eV": 1.9, "lengths_Å": {"H122–C113": 1.48, "In112–H121": 1.99, "H121–H122": 1.1, "In112–C113": 2.38}, "angles_deg": {"H121–H122–C113": 169, "In112–C113–H122": 52, "H122–H121–In112": 68, "C113–In112–H121": 72}, "imaginary_wavenumber_per_cm": 1605, "bonded_neighbours_Å": {"In112": "H122 1.87, H121 1.99, O98 2.05, C117 2.13, C113 2.38", "C113": "H116 1.09, H114 1.09, H115 1.10, In112 2.38", "H121": "In112 1.99", "H122": "In112 1.87"}, "bader_charges_e": {"In112": 1.51, "C113": -0.38, "H121": -0.39, "H122": 0.2}, "gap_eV": {"r²SCAN+rVV10": 4.18, "HSE06-D3(BJ)": 4.9}, "dipole_e_Å": 0.1}, {"state": "the path's end", "is": "a minimum", "energy_eV": -0.54, "lengths_Å": {"H122–C113": 1.09, "In112–H121": 1.71, "H121–H122": 2.73, "In112–C113": 4.38}, "bonded_neighbours_Å": {"In112": "H121 1.71, O98 2.10, O104 2.41, C117 2.13", "C113": "H116 1.09, H122 1.09, H115 1.09, H114 1.09", "H121": "In112 1.71", "H122": "C113 1.09"}, "bader_charges_e": {"In112": 1.36, "C113": 0.0, "H121": -0.3, "H122": 0.01}, "gap_eV": {"r²SCAN+rVV10": 5.52, "HSE06-D3(BJ)": 6.28}, "dipole_e_Å": 0.09}, {"state": "the surface after the step", "is": "a minimum", "lengths_Å": {"In112–H121": 1.71}, "stiff_vibrations_per_cm": [1436, 1440, 1853, 3040, 3133, 3145, 3597], "bonded_neighbours_Å": {"In112": "H121 1.71, O98 2.10, O104 2.41, C117 2.13", "H121": "In112 1.71"}, "bader_charges_e": {"In112": 1.36, "H121": -0.3}, "gap_eV": {"r²SCAN+rVV10": 5.53, "HSE06-D3(BJ)": 6.29}, "band_edges_from_the_vacuum_eV": {"r²SCAN+rVV10": {"highest_filled": -6.97, "lowest_empty": -1.44}, "HSE06-D3(BJ)": {"highest_filled": -7.54, "lowest_empty": -1.25}}, "dipole_e_Å": 0.1}, {"state": "the leaving gas", "is": "a molecule of CH₄", "lengths_Å": {"H122–C113": 1.09}, "bonded_neighbours_Å": {"C113": "H115 1.09, H122 1.09, H116 1.09, H114 1.09", "H122": "C113 1.09"}, "bader_charges_e": {"C113": 0.02, "H122": 0.01}, "homo_lumo_gap_eV": {"r²SCAN+rVV10": 9.67, "HSE06-D3(BJ)": 10.15}}]}, "structures": {"about": "Positions in Å of the reacting groups and the atoms that hold them, with the vacuum along +z. The slab is periodic in its plane, so two bonded atoms may be printed a cell apart. The minima and saddles are r²SCAN+rVV10's.", "the path's start": "O98 1.35 11.56 13.78; O104 4.73 11.38 14.09; In112 2.68 11.35 15.41; C113 2.99 13.33 16.16; H114 3.71 13.31 16.98; H115 2.05 13.77 16.52; H116 3.38 13.96 15.36; C117 2.70 9.27 15.90; H121 -0.30 11.62 15.89; H122 -0.30 11.78 16.62", "the saddle": "O98 1.35 11.55 13.77; O104 4.73 11.42 14.12; In112 2.42 11.23 15.49; C113 3.21 13.40 16.04; H114 4.12 13.14 16.58; H115 2.75 14.25 16.55; H116 3.45 13.75 15.03; C117 3.20 9.42 16.29; H121 1.05 12.13 16.62; H122 1.92 12.77 16.42", "the path's end": "O98 1.35 11.52 13.78; O104 4.71 11.39 14.11; In112 2.67 11.28 15.39; C113 4.68 15.17 15.31; H114 5.16 14.32 15.81; H115 5.33 16.05 15.38; H116 4.51 14.93 14.27; C117 2.80 9.21 15.90; H121 2.72 12.85 16.04; H122 3.72 15.37 15.79"}, "run_times": ["search for the lowest product with the learned potential PET-MAD and D3(BJ), 2 runs (122 to 125 atoms): 230 to 471 s each on 16 vCPUs (AMD EPYC, Intel Xeon).", "first guesses at the step's saddles with the learned potential PET-MAD and D3(BJ), 2 runs (122 to 125 atoms): 348 to 554 s each on 16 vCPUs (AMD EPYC, Intel Xeon).", "relaxations with a learned potential, and not DFT, 3 runs (117 to 122 atoms): 14 to 27 s each on one shared H100.", "checks of the proposed structures with the learned potential PET-MAD and D3(BJ), 3 runs (122 to 125 atoms): 45 to 191 s each on 8 vCPUs (AMD EPYC).", "search for the step's paths with the learned potential PET-MAD and D3(BJ) (122 atoms): 3,141 s on 16 vCPUs (AMD EPYC).", "searches for saddles and their ends with a learned potential, and not DFT, 3 runs (122 atoms): 23 to 120 s each on one shared H100.", "single points of a molecule or a capped cluster in HSE06-D3(BJ), ωB97M-V, r²SCAN+rVV10, in a triple-zeta basis, in PySCF, 7 runs (2 to 19 atoms): 5 to 150 s each on 8 vCPUs (AMD EPYC, Intel Xeon).", "CCSD(T) of a molecule or a capped cluster in a triple-zeta basis, with MP2 in a quadruple-zeta one, in PySCF, 4 runs (17 to 19 atoms): 236 to 563 s each on 16 vCPUs (AMD EPYC, Intel Xeon).", "CCSD(T) of a molecule or a capped cluster in a triple-zeta basis, with MP2 in a quadruple-zeta one, in PySCF, 3 runs (2 to 14 atoms): 5 to 224 s each on 8 vCPUs (Intel Xeon)."]}